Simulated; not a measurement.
{"formula": "Cs2KTlCl4", "space_group": "P2/m", "property": "spin–orbit splittings at the band edges", "method": {"name": "r²SCAN with spin–orbit coupling", "program": "dft", "known_error": "In our tests on 11 semiconductors with no atom heavier than tellurium, r²SCAN's split-off energies were typically 5% under the measured ones (in Carrier and Wei, arXiv:cond-mat/0403409), while its gaps are usually too narrow, and its spin splittings have had only one test against measurement (Sakano et al., arXiv:1205.3005)."}, "notes": ["The bands, and so the gap, were made self-consistent with spin–orbit coupling, with no atom moved.", "The crystal has an inversion, which with time reversal keeps every level twofold, so no band's spins are split.", "Coordinates of k are in the reciprocal axes of the conventional cell.", "The remaining notes are on the crystal's structure and ground state.", "Without spin–orbit coupling, the gap in r²SCAN+rVV10 of a halide of Tl or Pb is typically about 10% too narrow.", "With spin–orbit coupling a gap in r²SCAN+rVV10 is usually too narrow, so it needn't be nearer the real one than the gap without."], "structure": {"cell": {"a": 8.077, "b": 4.647, "c": 8.118, "beta": 109.18}, "sites": [["Cs", "1a", 0, 0, 0], ["Cs", "1e", 0.5, 0.5, 0], ["K", "1f", 0, 0.5, 0.5], ["Tl", "1g", 0.5, 0, 0.5], ["Cl", "2m", 0.2368, 0, 0.7225], ["Cl", "2n", 0.2536, 0.5, 0.2751]], "relaxed_in": "r²SCAN+rVV10", "starting_structure": "a calculated one from the Alexandria database"}, "values": {"r²SCAN_gap_without_the_coupling_eV": 4.29, "r²SCAN_gap_with_the_coupling_eV": 4.05, "valence_top_at": "zone-boundary point k = (0, 0.5, 0.5)", "conduction_bottom_at": "zone-boundary point k = (0, 0, 0.5)", "valence_spin_splitting_meV": 0, "valence_spin_splitting_coefficient_α_eV_Å": 0, "conduction_spin_splitting_meV": 0, "conduction_spin_splitting_coefficient_α_eV_Å": 0}, "ground_state": {"method": "r²SCAN+rVV10", "program": "dft", "energy_above_hull_meV_per_atom": 39, "magnetic_order": "none"}, "notes_on_the_results": {"notes": ["Without the coupling, neither edge is a threefold level that lies clear of the other bands, so no split-off energy is given."]}, "run_times": {"this_property": ["r²SCAN single point, 2 runs (8 atoms): 8 s (32 k-points) and 14 s (128 k-points) on 4 vCPUs (Intel Xeon).", "r²SCAN single point with band energies (8 atoms, 32 k-points, bands at 96 k-points): 4 s on 16 vCPUs (AMD EPYC).", "r²SCAN single point with band energies (8 atoms, 32 k-points, bands at 21 k-points): 13 s on 4 vCPUs (Intel Xeon).", "r²SCAN+SOC single point with band energies (8 atoms, 32 k-points, with a search for the band edges over many further k-points): 5 s on 16 vCPUs (AMD EPYC).", "Together these used 4.7 vCPU-minutes."]}}